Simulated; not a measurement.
{"material": "amorphous Ta₀.₆Ti₀.₄O₂.₃ on Si", "family": "amorphous insulators on silicon, germanium and other cubic channels", "design": {"channel": "Si", "host": "Ta", "guest": "Ti", "share": 0.4, "nitrogen": 0}, "what": "one periodic stack of amorphous Ta₀.₆Ti₀.₄O₂.₃ and Si(001), with two interfaces", "formula": "Ta20Ti13O92Si88", "method": "A stack is periodic, with two abrupt interfaces on Si(001), and has no native oxide, interlayer, hydrogen or fixed charge. The insulator has just enough extra anions to take the electrons of the faces' cut bonds. The insulator was melted and quenched between the faces by the learned potential PET-MAD, with every mass set to 25 u, under restraints that keep the channel whole, its back bonds free of anions, the anions apart and the film unpolarised. Then r²SCAN relaxed it for up to about eight steps at one k-point, with the channel's inner planes held, and lined up the two sides by the potentials at their atoms. The insulator's edges are medians over 6 cells of the glass alone, which PET-MAD quenched and r²SCAN relaxed. They are from PBE0 with 1/ε∞ of exact exchange, in one snapshot of PET-MAD's zero-point and 300 K vibrations. The channel's edges are HSE06's at r²SCAN's lattice, with the valence edge raised as spin–orbit coupling raises r²SCAN's. The code is our DFT code, but for the channel's lattice and spin–orbit shift and the glass's ε∞, which are VASP's.", "check_against_measurements": {"summary": "This method failed its check, against internal photoemission from one group on 12 channels and photoemission from seven groups on silicon. Between channels, a change in the insulator's conduction edge over the channel's valence edge was 0.68 eV off (root mean square), where 0.5 was allowed and predicting no change gives 0.70. A change of insulator was 0.69 eV off for electrons, against 0.64, and 0.87 for holes, against 0.92. Without silica, both were about twice as far off as predicting no change. Against internal photoemission, the conduction edges of insulators other than silica lay 0.5 eV too low on silicon, on average, and 0.5 eV too high on germanium. Barriers for holes were 0.7 eV too high on average, and Al₂O₃'s and HfO₂'s on silicon 0.9 to 2.3 eV too high. Nine of the alloy channels weren't compared, SiGe among them. The channel's gap, which the barrier for electrons subtracts, is unchecked, as are the density, the permittivity and the bonds.", "properties": {}}, "caveats": ["The potential feels no long-range field, and it sets where the ions near the interface end up, and so the interface's dipole. Melting eight pairs again in r²SCAN moved their mean barriers by up to 0.7 eV, and the standard errors leave that out.", "A stack has a gap if r²SCAN gives it over 0.3 eV at its one k-point. The others are averaged in, and the mean is unsound if they are the majority.", "By our own rule, a cell is partly crystallised if its cations' strongest Bragg peak is over half a perfect crystal's. Glassy ones have 0.15 to 0.4 of it, and some lie between.", "The hybrid's gaps of these glasses can miss those of real films by about 2 eV either way. Silica's is 9.9 eV against a measured 8.9 (Afanas'ev and Stesmans, 2000)."], "against_photoemission": "This very pair wasn't compared. In the check's Ta₂O₅ on Si, the barrier for holes is 0.53 eV above one group's measured value. This design may miss by another amount.", "this_stack": {"electron_barrier_ev": 0.217, "hole_barrier_ev": 3.967, "r2scan_gap_at_one_k_point_ev": 0.375}, "mean_of_all_stacks": {"electron_barrier_ev": 0.389, "hole_barrier_ev": 3.796, "percent_with_a_gap": 50.0}, "partly_crystallised": false, "strongest_bragg_peak_of_the_cations": 0.246, "mean_atom_of_the_channel_faces": {"bonds_to_insulator_anions": 2.062, "bonds_to_insulator_cations": 0.0, "bonds_along_the_face": 0.0, "share_with_under_four_bonds": 0.0}, "largest_force_left_ev_angstrom": 0.063, "quench_ps": 13.8, "structure_from_learned_potential": {"lattice_angstrom": [[10.88, 0.0, 0.0], [0.0, 10.88, 0.0], [0.0, 0.0, 31.554]], "sites_fractional": [["Si", 0.9723, 0.9845, 0.426], ["Si", 0.2498, 0.2773, 0.4271], ["Si", 0.0008, 0.493, 0.4242], ["Si", 0.29, 0.808, 0.4344], ["Si", 0.4989, 0.0033, 0.4215], ["Si", 0.7077, 0.1998, 0.4362], ["Si", 0.4575, 0.4816, 0.4416], ["Si", 0.7737, 0.7702, 0.4284], ["Si", 0.1258, 0.3811, 0.3796], ["Si", 0.3651, 0.1324, 0.3862], ["Si", 0.1309, 0.8827, 0.3889], ["Si", 0.3744, 0.6349, 0.3943], ["Si", 0.6164, 0.3743, 0.3983], ["Si", 0.8607, 0.1258, 0.386], ["Si", 0.6275, 0.871, 0.3849], ["Si", 0.8718, 0.623, 0.386], ["Si", 0.9952, 0.2475, 0.3438], ["Si", 0.2485, 0.003, 0.3434], ["Si", 0.004, 0.7504, 0.3457], ["Si", 0.2575, 0.5115, 0.3444], ["Si", 0.5011, 0.2559, 0.3469], ["Si", 0.7477, 0.998, 0.3423], ["Si", 0.4987, 0.7449, 0.3455], ["Si", 0.7422, 0.4931, 0.3478], ["Si", 0.125, 0.125, 0.3017], ["Si", 0.375, 0.375, 0.3017], ["Si", 0.125, 0.625, 0.3017], ["Si", 0.375, 0.875, 0.3017], ["Si", 0.625, 0.125, 0.3017], ["Si", 0.875, 0.375, 0.3017], ["Si", 0.625, 0.625, 0.3017], ["Si", 0.875, 0.875, 0.3017], ["Si", 0.0, 0.0, 0.2586], ["Si", 0.25, 0.25, 0.2586], ["Si", 0.0, 0.5, 0.2586], ["Si", 0.25, 0.75, 0.2586], ["Si", 0.5, 0.0, 0.2586], ["Si", 0.75, 0.25, 0.2586], ["Si", 0.5, 0.5, 0.2586], ["Si", 0.75, 0.75, 0.2586], ["Si", 0.125, 0.375, 0.2155], ["Si", 0.375, 0.125, 0.2155], ["Si", 0.125, 0.875, 0.2155], ["Si", 0.375, 0.625, 0.2155], ["Si", 0.625, 0.375, 0.2155], ["Si", 0.875, 0.125, 0.2155], ["Si", 0.625, 0.875, 0.2155], ["Si", 0.875, 0.625, 0.2155], ["Si", 0.0, 0.25, 0.1724], ["Si", 0.25, 0.0, 0.1724], ["Si", 0.0, 0.75, 0.1724], ["Si", 0.25, 0.5, 0.1724], ["Si", 0.5, 0.25, 0.1724], ["Si", 0.75, 0.0, 0.1724], ["Si", 0.5, 0.75, 0.1724], ["Si", 0.75, 0.5, 0.1724], ["Si", 0.125, 0.125, 0.1293], ["Si", 0.375, 0.375, 0.1293], ["Si", 0.125, 0.625, 0.1293], ["Si", 0.375, 0.875, 0.1293], ["Si", 0.625, 0.125, 0.1293], ["Si", 0.875, 0.375, 0.1293], ["Si", 0.625, 0.625, 0.1293], ["Si", 0.875, 0.875, 0.1293], ["Si", 0.0059, 0.9987, 0.086], ["Si", 0.245, 0.2521, 0.0862], ["Si", 0.0024, 0.4977, 0.0865], ["Si", 0.2523, 0.7456, 0.085], ["Si", 0.5067, 0.9965, 0.0874], ["Si", 0.748, 0.2472, 0.0851], ["Si", 0.5029, 0.4973, 0.0843], ["Si", 0.7499, 0.747, 0.0856], ["Si", 0.1339, 0.388, 0.0422], ["Si", 0.3743, 0.1172, 0.0482], ["Si", 0.1304, 0.8729, 0.0416], ["Si", 0.377, 0.6208, 0.0404], ["Si", 0.6211, 0.3657, 0.0391], ["Si", 0.8838, 0.1273, 0.0439], ["Si", 0.6326, 0.8789, 0.042], ["Si", 0.8709, 0.6144, 0.0433], ["Si", 0.9893, 0.2766, 0.0027], ["Si", 0.2829, 0.9785, 0.0012], ["Si", 0.9847, 0.7571, 0.0044], ["Si", 0.3081, 0.4833, 0.985], ["Si", 0.4639, 0.2534, 0.0013], ["Si", 0.7911, 0.9757, 0.0012], ["Si", 0.4881, 0.7724, 0.0012], ["Si", 0.7704, 0.4682, 0.9976], ["O", 0.2249, 0.7838, 0.4794], ["O", 0.3368, 0.3518, 0.5521], ["O", 0.8474, 0.6775, 0.6073], ["O", 0.7655, 0.7481, 0.6794], ["O", 0.4105, 0.0812, 0.7891], ["O", 0.1986, 0.5178, 0.9513], ["O", 0.0414, 0.2621, 0.7473], ["Ta", 0.049, 0.8939, 0.8419], ["O", 0.6201, 0.1418, 0.5564], ["O", 0.5978, 0.0975, 0.4458], ["O", 0.2047, 0.187, 0.8079], ["O", 0.3707, 0.9964, 0.88], ["Ta", 0.0309, 0.1981, 0.8008], ["Ti", 0.0693, 0.1958, 0.905], ["O", 0.337, 0.3458, 0.748], ["O", 0.8512, 0.0833, 0.5757], ["O", 0.2895, 0.5495, 0.6885], ["Ta", 0.8799, 0.3771, 0.8621], ["O", 0.7788, 0.9215, 0.7587], ["O", 0.7067, 0.4717, 0.6516], ["O", 0.8641, 0.2609, 0.8144], ["O", 0.5399, 0.8926, 0.78], ["Ti", 0.8078, 0.7088, 0.5268], ["O", 0.8841, 0.8616, 0.992], ["O", 0.3819, 0.8715, 0.988], ["O", 0.5618, 0.4268, 0.7104], ["O", 0.6299, 0.1774, 0.7251], ["O", 0.4597, 0.2136, 0.8628], ["O", 0.0517, 0.2074, 0.9619], ["O", 0.8807, 0.3712, 0.9855], ["Ti", 0.3523, 0.9833, 0.6668], ["Ti", 0.088, 0.1629, 0.687], ["Ta", 0.3707, 0.5753, 0.8416], ["O", 0.1129, 0.7023, 0.6325], ["Ta", 0.6216, 0.2274, 0.8394], ["O", 0.6018, 0.6849, 0.6307], ["O", 0.7619, 0.5996, 0.7412], ["Ta", 0.4092, 0.5028, 0.7272], ["O", 0.4362, 0.5084, 0.9556], ["O", 0.081, 0.3321, 0.6756], ["Ti", 0.2762, 0.6673, 0.6441], ["O", 0.9744, 0.4918, 0.901], ["Ta", 0.9867, 0.2333, 0.4798], ["O", 0.5384, 0.3048, 0.7941], ["Ti", 0.5639, 0.1036, 0.6087], ["O", 0.3277, 0.4041, 0.8349], ["Ta", 0.8841, 0.0636, 0.6324], ["O", 0.8949, 0.8871, 0.6339], ["O", 0.6743, 0.119, 0.8856], ["O", 0.1582, 0.2482, 0.4671], ["Ta", 0.6606, 0.6094, 0.688], ["O", 0.7619, 0.5595, 0.5402], ["Ti", 0.5628, 0.5779, 0.9314], ["O", 0.5456, 0.4829, 0.5748], ["Ti", 0.545, 0.0497, 0.7529], ["O", 0.3888, 0.5721, 0.7806], ["O", 0.8787, 0.8739, 0.4382], ["Ti", 0.818, 0.0683, 0.9007], ["O", 0.3797, 0.7513, 0.8315], ["O", 0.0832, 0.5798, 0.4544], ["O", 0.2367, 0.2368, 0.902], ["O", 0.9476, 0.5523, 0.6746], ["Ta", 0.7015, 0.8968, 0.8174], ["O", 0.9844, 0.7962, 0.7098], ["O", 0.9585, 0.0512, 0.704], ["O", 0.7588, 0.3393, 0.577], ["Ti", 0.9352, 0.9259, 0.7433], ["Ta", 0.0931, 0.6075, 0.9134], ["O", 0.7139, 0.8202, 0.5587], ["Ta", 0.7175, 0.8079, 0.6178], ["O", 0.7841, 0.2113, 0.4817], ["O", 0.7338, 0.719, 0.4741], ["O", 0.5646, 0.2396, 0.6421], ["O", 0.5132, 0.5686, 0.8743], ["O", 0.7075, 0.5159, 0.9532], ["Ta", 0.9774, 0.4224, 0.7124], ["O", 0.9354, 0.3816, 0.4512], ["O", 0.8695, 0.5209, 0.8267], ["O", 0.2681, 0.0524, 0.9563], ["O", 0.3396, 0.3368, 0.9918], ["Ta", 0.4108, 0.9161, 0.8278], ["O", 0.8229, 0.3575, 0.7165], ["O", 0.4645, 0.5254, 0.4903], ["O", 0.05, 0.7593, 0.8788], ["O", 0.961, 0.256, 0.5345], ["O", 0.3575, 0.3697, 0.4423], ["Ta", 0.36, 0.2676, 0.8006], ["O", 0.7733, 0.0256, 0.9531], ["O", 0.0346, 0.6983, 0.9601], ["O", 0.6727, 0.9798, 0.629], ["O", 0.2083, 0.9116, 0.826], ["O", 0.745, 0.7315, 0.8142], ["Ta", 0.8749, 0.6383, 0.7838], ["O", 0.0017, 0.0273, 0.7925], ["Ta", 0.6739, 0.2942, 0.6856], ["O", 0.0507, 0.3017, 0.8542], ["O", 0.8355, 0.9442, 0.8555], ["O", 0.5684, 0.8944, 0.8566], ["O", 0.9745, 0.7216, 0.5225], ["O", 0.2224, 0.5729, 0.5303], ["Ti", 0.6982, 0.4917, 0.5889], ["O", 0.9754, 0.7923, 0.7942], ["O", 0.4896, 0.1873, 0.9545], ["O", 0.8875, 0.2297, 0.903], ["Ti", 0.1219, 0.6668, 0.5014], ["O", 0.4028, 0.906, 0.4451], ["O", 0.7973, 0.1958, 0.656], ["Ti", 0.7746, 0.2071, 0.5455], ["O", 0.7059, 0.3624, 0.8663], ["O", 0.5497, 0.7263, 0.9562], ["Ta", 0.9563, 0.7176, 0.6552], ["O", 0.9982, 0.0589, 0.47], ["O", 0.5086, 0.6506, 0.7106], ["Ta", 0.3828, 0.5025, 0.5473], ["O", 0.0374, 0.0433, 0.8819], ["O", 0.2311, 0.0844, 0.6904], ["O", 0.0451, 0.1208, 0.6324], ["O", 0.0051, 0.5342, 0.7584], ["O", 0.6606, 0.0862, 0.8046], ["O", 0.4767, 0.9967, 0.7041], ["O", 0.3217, 0.8224, 0.6598], ["Ta", 0.3668, 0.1362, 0.9146], ["O", 0.2259, 0.5981, 0.8727], ["O", 0.4129, 0.037, 0.6162], ["O", 0.3462, 0.6029, 0.6001]]}, "structure_after_r2scan": {"lattice_angstrom": [[10.88, 0.0, 0.0], [0.0, 10.88, 0.0], [0.0, 0.0, 31.554]], "sites_fractional": [["Si", 0.9716, 0.9841, 0.4259], ["Si", 0.2517, 0.2794, 0.4279], ["Si", 0.0014, 0.4904, 0.4245], ["Si", 0.2903, 0.8067, 0.4334], ["Si", 0.498, 0.002, 0.4217], ["Si", 0.7058, 0.1973, 0.4351], ["Si", 0.461, 0.4808, 0.4401], ["Si", 0.7768, 0.7687, 0.4285], ["Si", 0.1279, 0.3813, 0.38], ["Si", 0.3647, 0.1326, 0.3872], ["Si", 0.1313, 0.8841, 0.3891], ["Si", 0.3755, 0.6343, 0.3942], ["Si", 0.617, 0.3726, 0.3981], ["Si", 0.8604, 0.1247, 0.3859], ["Si", 0.6278, 0.8696, 0.3859], ["Si", 0.8738, 0.6221, 0.3865], ["Si", 0.9959, 0.248, 0.3439], ["Si", 0.249, 0.004, 0.3435], ["Si", 0.0048, 0.7506, 0.3458], ["Si", 0.2583, 0.5117, 0.3441], ["Si", 0.5001, 0.2548, 0.3468], ["Si", 0.7466, 0.9961, 0.3423], ["Si", 0.4993, 0.7451, 0.3453], ["Si", 0.7432, 0.4931, 0.3475], ["Si", 0.125, 0.125, 0.3017], ["Si", 0.375, 0.375, 0.3017], ["Si", 0.125, 0.625, 0.3017], ["Si", 0.375, 0.875, 0.3017], ["Si", 0.625, 0.125, 0.3017], ["Si", 0.875, 0.375, 0.3017], ["Si", 0.625, 0.625, 0.3017], ["Si", 0.875, 0.875, 0.3017], ["Si", 0.0, 0.0, 0.2586], ["Si", 0.25, 0.25, 0.2586], ["Si", 0.0, 0.5, 0.2586], ["Si", 0.25, 0.75, 0.2586], ["Si", 0.5, 0.0, 0.2586], ["Si", 0.75, 0.25, 0.2586], ["Si", 0.5, 0.5, 0.2586], ["Si", 0.75, 0.75, 0.2586], ["Si", 0.125, 0.375, 0.2155], ["Si", 0.375, 0.125, 0.2155], ["Si", 0.125, 0.875, 0.2155], ["Si", 0.375, 0.625, 0.2155], ["Si", 0.625, 0.375, 0.2155], ["Si", 0.875, 0.125, 0.2155], ["Si", 0.625, 0.875, 0.2155], ["Si", 0.875, 0.625, 0.2155], ["Si", 0.0, 0.25, 0.1724], ["Si", 0.25, 0.0, 0.1724], ["Si", 0.0, 0.75, 0.1724], ["Si", 0.25, 0.5, 0.1724], ["Si", 0.5, 0.25, 0.1724], ["Si", 0.75, 0.0, 0.1724], ["Si", 0.5, 0.75, 0.1724], ["Si", 0.75, 0.5, 0.1724], ["Si", 0.125, 0.125, 0.1293], ["Si", 0.375, 0.375, 0.1293], ["Si", 0.125, 0.625, 0.1293], ["Si", 0.375, 0.875, 0.1293], ["Si", 0.625, 0.125, 0.1293], ["Si", 0.875, 0.375, 0.1293], ["Si", 0.625, 0.625, 0.1293], ["Si", 0.875, 0.875, 0.1293], ["Si", 0.0047, 0.9998, 0.0865], ["Si", 0.2452, 0.2527, 0.0864], ["Si", 0.0023, 0.4984, 0.0865], ["Si", 0.2528, 0.7465, 0.0854], ["Si", 0.5067, 0.9966, 0.0876], ["Si", 0.7475, 0.2474, 0.0856], ["Si", 0.502, 0.4981, 0.0847], ["Si", 0.7499, 0.748, 0.0857], ["Si", 0.1372, 0.3912, 0.0418], ["Si", 0.3749, 0.1184, 0.0487], ["Si", 0.1321, 0.8773, 0.0427], ["Si", 0.3783, 0.6234, 0.0408], ["Si", 0.6206, 0.3663, 0.0399], ["Si", 0.8821, 0.1276, 0.0441], ["Si", 0.633, 0.8806, 0.0419], ["Si", 0.8712, 0.6162, 0.0435], ["Si", 0.9884, 0.2793, 0.0058], ["Si", 0.2849, 0.9804, 0.0017], ["Si", 0.9863, 0.7618, 0.0069], ["Si", 0.2976, 0.4806, 0.9901], ["Si", 0.4656, 0.2532, 0.0019], ["Si", 0.7913, 0.9764, 0.0015], ["Si", 0.4882, 0.7737, 0.0024], ["Si", 0.7692, 0.4696, 0.999], ["O", 0.2251, 0.778, 0.4787], ["O", 0.3792, 0.3552, 0.5537], ["O", 0.8399, 0.6506, 0.6111], ["O", 0.7733, 0.7316, 0.6809], ["O", 0.4049, 0.073, 0.7904], ["O", 0.1937, 0.5155, 0.9526], ["O", 0.0152, 0.2887, 0.7647], ["Ta", 0.0433, 0.8923, 0.843], ["O", 0.6202, 0.1303, 0.5553], ["O", 0.597, 0.0954, 0.4466], ["O", 0.1989, 0.1873, 0.8116], ["O", 0.3755, 0.9886, 0.8822], ["Ta", 0.0248, 0.1927, 0.8103], ["Ti", 0.0731, 0.2006, 0.9087], ["O", 0.3447, 0.3345, 0.7537], ["O", 0.8483, 0.0727, 0.5722], ["O", 0.2907, 0.5338, 0.6903], ["Ta", 0.8693, 0.3806, 0.8718], ["O", 0.7864, 0.9084, 0.7583], ["O", 0.7044, 0.4652, 0.6518], ["O", 0.8392, 0.24, 0.8272], ["O", 0.5413, 0.891, 0.7803], ["Ti", 0.8215, 0.6972, 0.5258], ["O", 0.8853, 0.8632, 0.992], ["O", 0.3813, 0.8716, 0.9883], ["O", 0.5607, 0.4165, 0.7095], ["O", 0.6269, 0.1739, 0.7241], ["O", 0.4655, 0.206, 0.8618], ["O", 0.0573, 0.2119, 0.9647], ["O", 0.8809, 0.373, 0.9872], ["Ti", 0.3642, 0.9628, 0.6661], ["Ti", 0.0931, 0.133, 0.6803], ["Ta", 0.3644, 0.5773, 0.8436], ["O", 0.1154, 0.6912, 0.6328], ["Ta", 0.646, 0.2263, 0.8371], ["O", 0.5912, 0.6908, 0.6393], ["O", 0.762, 0.5866, 0.7436], ["Ta", 0.4083, 0.4904, 0.7302], ["O", 0.4279, 0.5134, 0.958], ["O", 0.0847, 0.302, 0.6865], ["Ti", 0.2783, 0.6514, 0.6455], ["O", 0.9618, 0.5006, 0.9062], ["Ta", 0.9877, 0.2329, 0.4797], ["O", 0.5431, 0.2958, 0.7962], ["Ti", 0.5667, 0.0922, 0.6072], ["O", 0.3286, 0.4021, 0.8391], ["Ta", 0.8761, 0.0482, 0.6282], ["O", 0.8954, 0.8703, 0.6324], ["O", 0.6726, 0.117, 0.8851], ["O", 0.1588, 0.2511, 0.4682], ["Ta", 0.658, 0.5984, 0.6904], ["O", 0.804, 0.54, 0.5382], ["Ti", 0.5561, 0.5765, 0.9338], ["O", 0.5753, 0.5223, 0.5718], ["Ti", 0.541, 0.0486, 0.7543], ["O", 0.3781, 0.5623, 0.7826], ["O", 0.8794, 0.8737, 0.4399], ["Ti", 0.8195, 0.0709, 0.9005], ["O", 0.3749, 0.7512, 0.8295], ["O", 0.0811, 0.5689, 0.4587], ["O", 0.2401, 0.232, 0.9011], ["O", 0.9615, 0.535, 0.6754], ["Ta", 0.7018, 0.89, 0.8177], ["O", 0.9899, 0.7842, 0.7098], ["O", 0.97, 0.0408, 0.705], ["O", 0.7518, 0.3296, 0.578], ["Ti", 0.9418, 0.9138, 0.745], ["Ta", 0.091, 0.61, 0.9168], ["O", 0.7172, 0.7919, 0.5617], ["Ta", 0.7177, 0.7938, 0.6206], ["O", 0.7802, 0.2106, 0.4816], ["O", 0.7429, 0.712, 0.4748], ["O", 0.5651, 0.2287, 0.6404], ["O", 0.5056, 0.5751, 0.8759], ["O", 0.7039, 0.5132, 0.9543], ["Ta", 0.9783, 0.4082, 0.7166], ["O", 0.9328, 0.3764, 0.4496], ["O", 0.8704, 0.5061, 0.8273], ["O", 0.2704, 0.0538, 0.9562], ["O", 0.3425, 0.3345, 0.9908], ["Ta", 0.4112, 0.9147, 0.8291], ["O", 0.8219, 0.3473, 0.715], ["O", 0.4771, 0.5289, 0.4887], ["O", 0.0436, 0.7641, 0.8817], ["O", 0.9551, 0.2544, 0.5347], ["O", 0.358, 0.3716, 0.4448], ["Ta", 0.3618, 0.2612, 0.8083], ["O", 0.7768, 0.0243, 0.9522], ["O", 0.0445, 0.7077, 0.9626], ["O", 0.6816, 0.9714, 0.6282], ["O", 0.2037, 0.9127, 0.8295], ["O", 0.7461, 0.7249, 0.8156], ["Ta", 0.8752, 0.6279, 0.7858], ["O", 0.9998, 0.0238, 0.7928], ["Ta", 0.6732, 0.2863, 0.6837], ["O", 0.041, 0.3082, 0.8595], ["O", 0.8345, 0.9406, 0.8557], ["O", 0.57, 0.8872, 0.8567], ["O", 0.9862, 0.7233, 0.5257], ["O", 0.2401, 0.5703, 0.531], ["Ti", 0.7253, 0.4935, 0.5875], ["O", 0.9785, 0.7854, 0.7954], ["O", 0.4939, 0.1852, 0.9552], ["O", 0.8842, 0.234, 0.91], ["Ti", 0.1308, 0.6604, 0.503], ["O", 0.4021, 0.9049, 0.4457], ["O", 0.7984, 0.1802, 0.6551], ["Ti", 0.7723, 0.2039, 0.5433], ["O", 0.6965, 0.3699, 0.8714], ["O", 0.5509, 0.7271, 0.9575], ["Ta", 0.959, 0.7004, 0.6569], ["O", 0.9978, 0.0598, 0.47], ["O", 0.5117, 0.6376, 0.7178], ["Ta", 0.4056, 0.5095, 0.5465], ["O", 0.0271, 0.0565, 0.879], ["O", 0.2377, 0.0577, 0.6865], ["O", 0.0423, 0.1008, 0.6274], ["O", 0.0054, 0.5369, 0.758], ["O", 0.6635, 0.0771, 0.8023], ["O", 0.4833, 0.9873, 0.7043], ["O", 0.3311, 0.8016, 0.6628], ["Ta", 0.3744, 0.1345, 0.9146], ["O", 0.2192, 0.603, 0.8741], ["O", 0.4212, 0.0156, 0.6148], ["O", 0.3569, 0.5956, 0.6023]]}, "definitions": "The barrier for holes is the channel's valence edge less the insulator's, and that for electrons is the insulator's conduction edge less the channel's. By our own rule, the glass's valence edge passes over one filled level for every 20 anions, which in oxides usually puts it 0.2 to 0.7 eV under the highest, and with nitrogen can put it further. Its conduction edge passes over up to as many empty levels that are spread over fewer than ten atoms.", "run_times": ["r²SCAN and HSE06 on the channel's crystal in our DFT code (8 atoms): 26 s on 16 vCPUs (Intel Xeon).", "melt, quench and vibrations of the glass with PET-MAD, 6 runs (99 atoms): 1,526 to 2,087 s each on 4 vCPUs (AMD EPYC).", "r²SCAN relaxation of the glass in our DFT code, 6 runs (99 atoms): 142 to 1,364 s each on 16 vCPUs (AMD EPYC, Intel Xeon).", "levels of the glass in our DFT code, once with HSE06 and twice with dielectric-dependent PBE0, 6 runs (99 atoms): 264 to 452 s each on 16 vCPUs (AMD EPYC, Intel Xeon).", "melt and quench of the insulator on the channel with PET-MAD, 10 runs (213 atoms): 914 to 1,287 s each on 16 vCPUs (AMD EPYC, Intel Xeon).", "r²SCAN relaxation of the stack in our DFT code, 10 runs (213 atoms): 122 to 420 s each on 16 vCPUs (AMD EPYC, Intel Xeon)."]}